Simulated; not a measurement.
{"material": "amorphous SiO₂/largely crystalline HfO₂ with an oxide layer of 50% Ga and 50% Lu", "family": "dipole layers between amorphous silica and largely crystalline hafnia", "design": {"dopant": "Ga", "codopant": "Lu", "share": 50}, "added_cations_1e14_per_cm2": {"Ga": 3.63, "Lu": 3.63}, "method": "Learned potentials made this structure. NEP89 quenched the two films, and PET-MAD relaxed them, and then, with every mass set to 25 u, melted the middle of the stack at 5000 K, held it at 3200 K for 4.5 ps, cooled it to 1400 K in 9 ps and then to 100 K, and relaxed it. r²SCAN at 500 eV (PAW, Γ point, dipole correction) then relaxed it for up to 12 steps, towards 0.12 eV/Å. Atoms tagged 0 stayed where the potentials put them, and those tagged 2 moved as one body. The undoped stacks' and crystalline oxides' values were calculated beforehand in the DFT code, with the same PAW files. A threshold shift is the vacuum step of a blank, which is the same stack with a layer of HfO₂, less this stack's.", "check_against_measurements": "This method missed its check: for six elements, differences between mean shifts were 0.32 V off, where 0.25 was allowed and predicting no change gives 0.44. That supports a large change's direction, and not its size. The other quantities are unchecked. No measured shift was compared for Ga. No measured shift was compared for Lu.", "limits": "There is no silicon channel, gate metal or fixed charge, and the layer was put at the interface by hand. The potentials have no explicit long-range electrostatics. PET-MAD's energies favour large dipoles more than r²SCAN's do, so it probably exaggerates differences between layers. The slab's free faces can set its gap. The melt's height is fixed by an assumed volume for each oxide, which the added thickness mostly repeats.", "note": "This is one small glass. Its step scatters from glass to glass by 0.6 to 1.2 V, depending on the layer, so only the mean of many is a prediction. A state's shares are as the DFT code divides it among the atoms, and another division would give other shares.", "zero_of_the_shifts": "The blank only adds HfO₂ to HfO₂, which should shift nothing, yet its vacuum step lies 0.26 ± 0.05 V from that of the stack with no layer, for an unknown cause. So the zero of these shifts is unsure by about that much, and those from the blank were mostly more negative than the measured ones.", "threshold_shift_of_all_cells_V": {"mean": 0.022, "standard_error": 0.071, "cells": 127, "mean_from_the_stack_with_no_layer": 0.288}, "r2SCAN": {"vacuum_step_hafnia_less_silica_eV": -1.503, "slab_gap_eV": 4.138, "highest_filled_state_shares": {"Si": 0.04, "O": 0.93, "Hf": 0.0, "Lu": 0.01, "Ga": 0.02}, "lowest_empty_state_shares": {"Si": 0.04, "O": 0.52, "Hf": 0.26, "Lu": 0.03, "Ga": 0.15}, "threshold_shift_V": -0.41, "largest_force_left_eV_per_angstrom": 0.074, "dopants": {"Ga": {"effective_coordination_number": 4.1, "oxygen_bond_angstrom": 1.876, "share_of_its_oxygens_on_Si": 0.53, "share_of_its_oxygens_on_Hf": 0.47}, "Lu": {"effective_coordination_number": 5.38, "oxygen_bond_angstrom": 2.216, "share_of_its_oxygens_on_Si": 0.71, "share_of_its_oxygens_on_Hf": 0.43}}, "Si_O_Si_bridges": 39, "oxygens_on_one_Si": 18, "O_O_bonds": 0}, "structure_from_the_learned_potentials": {"cell_angstrom": [10.5, 10.5, 29.0], "elements": "Si Si O O O O Si Si O Si Si Si O O Si O O O O O Si Si Si O Si Si O O Si Si O Si O O O O O Si Si O O O O O O O O O O O Si O Si O O O Si O O O Si O O O O O O O O Si Si O O O O O O O O Hf Hf O Hf Hf O O Hf O O Hf Hf O O O Hf O O O O O O O Hf O O Hf Hf Hf Hf O O Hf Hf O O O Hf Hf O O O O O O Hf O O Hf Hf O O O O Hf O O Hf O O O Hf O Hf O O Lu O O O O O O O O Ga Lu Lu Ga Ga Ga O O Lu O", "tags": "01010001011101111101010101100000111011110001101110110101101000011001101012222211222222211221121212121111111222211221222111212212121221111122111111111111111111111111", "positions_angstrom": [[0.085, 1.847, 6.406], [1.089, 8.25, 9.495], [5.733, 1.923, 9.068], [2.221, 3.629, 12.149], [9.48, 2.924, 5.774], [9.494, 8.159, 6.346], [8.336, 3.964, 6.401], [1.444, 10.451, 11.625], [6.788, 7.422, 6.116], [6.639, 9.304, 11.463], [6.808, 1.556, 10.256], [0.394, 2.1, 15.967], [6.843, 3.628, 5.827], [1.914, 5.668, 13.761], [4.774, 7.078, 11.353], [4.17, 4.581, 13.546], [5.821, 6.166, 12.313], [1.715, 9.09, 10.745], [8.656, 5.58, 6.297], [6.526, 9.499, 15.436], [0.212, 9.227, 6.697], [2.84, 5.026, 12.646], [4.4, 2.756, 8.673], [6.892, 2.058, 14.659], [8.275, 7.118, 6.778], [8.636, 7.182, 9.946], [0.044, 10.188, 12.444], [4.267, 8.167, 5.334], [3.259, 9.254, 6.084], [3.869, 7.798, 8.453], [1.657, 8.867, 5.973], [5.261, 3.991, 6.088], [7.946, 4.017, 13.532], [8.379, 5.858, 10.778], [0.312, 4.581, 18.15], [4.216, 2.88, 5.463], [5.176, 8.585, 11.968], [7.615, 9.304, 14.239], [5.172, 5.849, 13.86], [3.385, 3.282, 9.817], [1.594, 2.156, 5.856], [10.28, 0.24, 6.21], [2.362, 7.375, 8.881], [4.801, 7.496, 9.796], [1.397, 1.209, 10.678], [8.092, 7.309, 8.398], [8.305, 1.71, 9.653], [2.537, 0.15, 12.817], [6.79, 2.274, 11.756], [3.715, 9.208, 7.655], [7.598, 2.469, 13.199], [7.726, 8.283, 10.852], [5.203, 6.975, 6.013], [7.59, 7.69, 14.168], [8.313, 3.641, 7.982], [9.013, 1.681, 13.104], [9.902, 0.476, 13.678], [0.012, 2.103, 8.007], [10.26, 7.461, 9.998], [4.516, 6.73, 7.453], [3.172, 1.799, 6.134], [5.078, 5.465, 5.388], [3.427, 1.845, 7.744], [3.369, 6.295, 11.695], [10.345, 3.503, 9.952], [3.462, 0.288, 5.577], [4.916, 3.97, 7.7], [0.57, 1.077, 14.694], [6.386, 10.498, 10.451], [9.313, 2.744, 8.875], [0.903, 6.717, 14.457], [0.502, 9.185, 8.315], [8.006, 7.921, 17.83], [4.318, 4.299, 21.853], [1.842, 2.543, 23.611], [4.651, 6.048, 23.665], [9.901, 2.541, 23.665], [1.842, 6.046, 23.611], [0.153, 9.334, 16.728], [9.217, 6.033, 18.065], [3.208, 9.545, 22.138], [7.091, 9.547, 23.609], [5.796, 7.794, 23.239], [0.544, 4.29, 23.24], [4.318, 0.796, 21.854], [1.79, 7.796, 21.652], [0.543, 7.792, 23.239], [2.483, 6.074, 19.969], [5.66, 9.56, 19.545], [0.547, 0.791, 23.24], [8.459, 9.544, 22.138], [2.636, 8.154, 17.828], [5.462, 7.878, 17.58], [9.571, 0.793, 21.853], [9.52, 2.546, 18.433], [7.041, 7.792, 21.652], [5.879, 3.886, 17.508], [1.842, 9.544, 23.611], [8.516, 0.751, 18.138], [7.092, 6.047, 23.612], [0.492, 9.824, 19.527], [3.461, 9.695, 15.991], [6.688, 4.235, 19.463], [5.665, 2.407, 19.555], [8.279, 4.135, 18.12], [1.695, 7.94, 19.574], [1.811, 4.197, 19.581], [3.207, 6.048, 22.138], [5.793, 0.794, 23.24], [4.65, 9.544, 23.664], [7.088, 2.544, 23.61], [4.226, 9.551, 18.024], [9.478, 9.386, 18.272], [9.901, 6.042, 23.662], [1.791, 4.295, 21.655], [9.442, 2.788, 16.217], [8.458, 2.542, 22.139], [8.458, 6.042, 22.137], [4.648, 2.548, 23.666], [8.168, 9.47, 20.011], [3.012, 9.549, 19.98], [8.147, 5.966, 16.358], [9.568, 4.29, 21.854], [0.478, 2.539, 19.827], [3.208, 2.547, 22.138], [7.04, 0.794, 21.653], [8.182, 2.483, 20.025], [5.793, 4.296, 23.241], [4.358, 2.566, 17.853], [7.038, 4.296, 21.655], [8.263, 6.065, 19.859], [1.791, 0.797, 21.653], [9.569, 7.793, 21.85], [6.674, 7.731, 19.484], [5.737, 5.971, 19.6], [3.04, 2.632, 19.978], [1.756, 0.897, 19.519], [1.525, 3.197, 15.496], [4.319, 7.796, 21.851], [9.901, 9.542, 23.664], [6.895, 0.735, 19.475], [10.445, 7.447, 18.78], [6.609, 7.315, 16.029], [3.184, 0.829, 18.143], [0.828, 6.201, 16.042], [3.766, 9.197, 13.928], [4.225, 2.293, 15.851], [5.672, 0.718, 17.459], [1.732, 8.142, 14.545], [6.223, 5.44, 14.988], [4.678, 0.598, 13.97], [4.703, 7.255, 14.507], [10.045, 6.663, 13.667], [7.18, 9.956, 12.831], [1.598, 2.98, 10.376], [7.441, 3.901, 15.954], [8.287, 5.977, 12.841], [1.572, 4.658, 16.632], [5.611, 0.907, 15.527], [1.808, 8.842, 16.279], [0.682, 1.552, 17.482], [2.899, 4.117, 17.801], [3.103, 2.033, 14.012], [9.018, 9.991, 14.605]]}, "structure_after_r2SCAN": {"cell_angstrom": [10.5, 10.5, 29.0], "elements": "Si Si O O O O Si Si O Si Si Si O O Si O O O O O Si Si Si O Si Si O O Si Si O Si O O O O O Si Si O O O O O O O O O O O Si O Si O O O Si O O O Si O O O O O O O O Si Si O O O O O O O O Hf Hf O Hf Hf O O Hf O O Hf Hf O O O Hf O O O O O O O Hf O O Hf Hf Hf Hf O O Hf Hf O O O Hf Hf O O O O O O Hf O O Hf Hf O O O O Hf O O Hf O O O Hf O Hf O O Lu O O O O O O O O Ga Lu Lu Ga Ga Ga O O Lu O", "tags": "01010001011101111101010101100000111011110001101110110101101000011001101012222211222222211221121212121111111222211221222111212212121221111122111111111111111111111111", "positions_angstrom": [[0.085, 1.847, 6.406], [1.082, 8.224, 9.469], [5.733, 1.923, 9.068], [2.135, 3.628, 12.024], [9.48, 2.924, 5.774], [9.494, 8.159, 6.346], [8.336, 3.964, 6.401], [1.39, 10.48, 11.453], [6.788, 7.422, 6.116], [6.65, 9.251, 11.33], [6.828, 1.478, 10.167], [0.349, 2.161, 15.685], [6.843, 3.628, 5.827], [1.795, 5.706, 13.547], [4.753, 7.07, 11.264], [4.053, 4.59, 13.397], [5.767, 6.12, 12.181], [1.72, 9.065, 10.703], [8.656, 5.58, 6.297], [6.463, 9.551, 15.227], [0.212, 9.227, 6.697], [2.745, 5.044, 12.474], [4.4, 2.756, 8.673], [6.88, 2.047, 14.491], [8.275, 7.118, 6.778], [8.661, 7.102, 9.902], [-0.038, 10.228, 12.215], [4.267, 8.167, 5.334], [3.259, 9.254, 6.084], [3.869, 7.798, 8.453], [1.657, 8.867, 5.973], [5.261, 3.991, 6.088], [7.844, 4.033, 13.355], [8.388, 5.736, 10.643], [0.239, 4.656, 17.81], [4.216, 2.88, 5.463], [5.181, 8.576, 11.87], [7.569, 9.355, 14.052], [5.056, 5.852, 13.705], [3.386, 3.304, 9.802], [1.594, 2.156, 5.856], [10.28, 0.24, 6.21], [2.362, 7.375, 8.881], [4.848, 7.522, 9.734], [1.394, 1.182, 10.437], [8.092, 7.309, 8.398], [8.331, 1.664, 9.606], [2.46, 0.232, 12.644], [6.729, 2.199, 11.648], [3.715, 9.208, 7.655], [7.564, 2.469, 13.04], [7.732, 8.142, 10.872], [5.203, 6.975, 6.013], [7.505, 7.744, 13.963], [8.313, 3.641, 7.982], [9.003, 1.74, 12.927], [9.857, 0.5, 13.473], [0.012, 2.103, 8.007], [10.276, 7.399, 9.96], [4.516, 6.73, 7.453], [3.172, 1.799, 6.134], [5.078, 5.465, 5.388], [3.427, 1.845, 7.744], [3.328, 6.31, 11.551], [10.326, 3.516, 9.939], [3.462, 0.288, 5.577], [4.916, 3.97, 7.7], [0.542, 1.095, 14.462], [6.461, 10.388, 10.242], [9.313, 2.744, 8.875], [0.81, 6.821, 14.175], [0.502, 9.185, 8.315], [7.908, 7.961, 17.485], [4.202, 4.364, 21.503], [1.725, 2.609, 23.26], [4.534, 6.114, 23.314], [9.784, 2.606, 23.315], [1.725, 6.111, 23.261], [0.1, 9.411, 16.437], [9.146, 6.087, 17.727], [3.091, 9.61, 21.787], [6.974, 9.612, 23.259], [5.679, 7.86, 22.889], [0.428, 4.356, 22.89], [4.202, 0.862, 21.504], [1.674, 7.861, 21.302], [0.427, 7.857, 22.889], [2.388, 6.141, 19.633], [5.557, 9.618, 19.264], [0.43, 0.857, 22.89], [8.342, 9.61, 21.787], [2.548, 8.194, 17.503], [5.366, 7.936, 17.312], [9.454, 0.858, 21.502], [9.43, 2.596, 18.124], [6.924, 7.857, 21.302], [5.8, 3.933, 17.22], [1.725, 9.609, 23.26], [8.435, 0.81, 17.808], [6.976, 6.112, 23.262], [0.394, 9.892, 19.196], [3.412, 9.764, 15.709], [6.608, 4.296, 19.139], [5.562, 2.469, 19.259], [8.211, 4.196, 17.807], [1.587, 8.001, 19.231], [1.722, 4.27, 19.23], [3.09, 6.113, 21.788], [5.677, 0.86, 22.89], [4.533, 9.61, 23.314], [6.972, 2.609, 23.259], [4.126, 9.602, 17.752], [9.384, 9.441, 17.942], [9.785, 6.108, 23.312], [1.674, 4.36, 21.304], [9.396, 2.838, 15.92], [8.341, 2.607, 21.788], [8.341, 6.108, 21.787], [4.531, 2.613, 23.316], [8.067, 9.521, 19.661], [2.906, 9.606, 19.637], [8.123, 6.007, 16.014], [9.452, 4.356, 21.504], [0.38, 2.62, 19.513], [3.091, 2.612, 21.787], [6.924, 0.859, 21.303], [8.078, 2.543, 19.686], [5.676, 4.361, 22.891], [4.259, 2.642, 17.571], [6.922, 4.361, 21.304], [8.174, 6.13, 19.528], [1.674, 0.862, 21.302], [9.452, 7.859, 21.5], [6.581, 7.791, 19.159], [5.653, 6.028, 19.278], [2.941, 2.706, 19.62], [1.648, 0.965, 19.169], [1.457, 3.268, 15.201], [4.203, 7.862, 21.501], [9.784, 9.607, 23.314], [6.783, 0.792, 19.125], [10.334, 7.517, 18.464], [6.541, 7.358, 15.795], [3.106, 0.892, 17.827], [0.699, 6.297, 15.752], [3.723, 9.26, 13.657], [4.176, 2.325, 15.583], [5.608, 0.764, 17.204], [1.669, 8.222, 14.245], [6.102, 5.467, 14.827], [4.663, 0.641, 13.7], [4.572, 7.273, 14.283], [9.976, 6.814, 13.349], [7.172, 10.01, 12.643], [1.578, 2.967, 10.266], [7.382, 3.934, 15.692], [8.19, 6.011, 12.68], [1.493, 4.759, 16.293], [5.552, 0.93, 15.282], [1.746, 8.928, 15.971], [0.633, 1.616, 17.2], [2.82, 4.195, 17.457], [3.065, 2.092, 13.756], [8.977, 10.024, 14.412]]}, "run_times": ["melt and quench of 2 cells with the learned potential PET-MAD, 64 runs (164 atoms): 2,019 to 6,539 s each on 4 vCPUs (AMD EPYC, Intel Xeon).", "r²SCAN relaxation, 128 runs (164 atoms): 152 to 1,283 s each on 16 vCPUs (AMD EPYC, Intel Xeon).", "HSE06 single point, 3 runs (164 atoms): 629 to 732 s each on 16 vCPUs (AMD EPYC)."]}